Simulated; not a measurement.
{"formula": "Sc6Sb3AsSe2", "space_group": "C2/m", "property": "plasma frequency and Fermi velocity", "method": {"name": "r²SCAN", "program": "The DFT code and BoltzTraP2 26.3.1", "known_error": "In our tests on 28 metals, its plasma frequencies missed the measured ones by 13% in the median and were mostly too high, most of all in the magnets Fe and FeSn, at 1.7 and 2.6 times the measured."}, "notes": ["BoltzTraP2 interpolated the bands from 1720 irreducible k-points. The sums over the Fermi surface are at 300 K, without spin–orbit coupling. The plasma frequency is Drude's, unscreened. All electrons are taken to have one mean free path λ, which isn't calculated. Correlations that make electrons heavier are left out."], "values": {"plasma_frequency_eV": 3.69, "rms_fermi_velocity_1e5_m_per_s": 5.82, "resistivity_times_mean_free_path_1e-16_ohm_m2": 21.3, "lowest_plasma_frequency_eV": 3.54, "highest_plasma_frequency_eV": 3.77, "resistivity_times_mean_free_path_along_best_axis_1e-16_ohm_m2": 20.4, "resistivity_times_mean_free_path_along_worst_axis_1e-16_ohm_m2": 23.3}, "structure": {"cell": {"a": 6.929, "b": 12.005, "c": 6.987, "beta": 109.22}, "sites": [["Sc", "4i", 0.2537, 0, 0.7372], ["Sc", "8j", 0.2408, 0.3372, 0.7344], ["Sb", "2a", 0, 0, 0], ["Sb", "4g", 0, 0.3306, 0], ["As", "2d", 0, 0.5, 0.5], ["Se", "4h", 0, 0.1659, 0.5]], "relaxed_in": "r²SCAN", "starting_structure": "a calculated one from the Alexandria database"}, "ground_state": {"method": "r²SCAN", "program": "dft", "energy_above_hull_meV_per_atom": 25, "magnetic_order": "none"}, "notes_on_the_results": {"notes": ["The plasma frequency is 3.77 eV at 7° from a, 3.76 along b and 3.54 at 7° from the normal to the ab plane, with a root mean square of 3.69. On their own k-mesh, these sums have 0.35 states per eV and atom at the Fermi level.", "The resistivity times λ is 20.4 × 10⁻¹⁶ Ω m² at 12° from a, 20.6 along b and 23.3 at 12° from the normal to the ab plane, with a harmonic mean of 21.3."]}, "run_times": {"this_property": ["r²SCAN single point with band energies, 8 runs (12 atoms, 192 k-points): from 11 s (bands at 251 k-points) to 46 s (bands at 860 k-points) on 16 vCPUs (AMD EPYC), summing to 3.7 min.", "BoltzTraP2, band interpolation and Boltzmann transport, 4 runs (12 atoms, 7 bands): from 5 s (94 irreducible k-points) to 13 s (1,720 irreducible k-points) on 4 vCPUs, summing to 28 s.", "Together these used 61 vCPU-minutes."]}}